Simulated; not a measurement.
{"formula": "Cs3Hg2NiF9", "space_group": "P-3m1", "property": "relaxed structure and formation energy", "method": {"name": "r²SCAN+U (U = 2.4 eV on Ni)", "program": "dft", "known_error": "On oxides and halides with a U in our tests, it missed measured formation enthalpies by 0.03 eV per atom and volumes by 1% on average. Its competing phases and elements may have used any of our builds. Put on one zero, their energies agreed within 0.13 meV per atom in nine of ten, but about one magnetic run in fifty ended in another state."}, "notes": ["A learned potential took the relaxation's first steps, and DFT finished it. No distortion of lower symmetry was looked for, except any that an order of spins or orbitals brings, so the crystal may be unstable against one.", "The values with spin–orbit coupling rest on a further run, with no atom moved and the spins started along c. All the others leave it out.", "The hull is built from a list of measured and predicted phases of these elements, in the same method. Most of those were relaxed by a learned potential and then loosely by DFT, which in a few left the potential's cell as it was.", "The energies of the metals with a U, and of O₂, F₂ and Cl₂, each have a shift that is fitted to measured formation enthalpies.", "In our tests on fluorides of Cr and Co, the method favoured the metal's higher valence by about 0.2 eV per metal atom, which bears on the energy above the hull.", "A label such as Cs1 counts that element's sites, in the structure's order.", "The formation energy is relative to bcc Cs, solid Hg, Ni's fitted energy and F₂'s fitted energy.", "Our list of phases has no other structure of this formula, so none was compared.", "Its gap is called direct or indirect in the zone of the magnetic cell, which is twice as large as the crystal's primitive cell and folds its bands.", "In our tests on five chlorides and bromides, the gap in r²SCAN with a U was up to 1.5 eV too narrow. We have tested no fluoride, whose gap may be several eV too narrow.", "r²SCAN+U can choose the wrong magnetic order, or give one to a crystal that really has none."], "values": {"formation_energy_eV_per_atom": -2.351, "energy_above_hull_meV_per_atom": 5, "band_gap_eV": 1.88, "gap_is_direct": false, "least_direct_gap_eV": 2.25, "density_g_per_cm3": 6.53, "volume_Å3_per_atom": 17.45, "magnetic_order": "antiferromagnetic", "kind_of_order_is_decided_in_this_method": true, "net_moment_μB_per_formula_unit": 0.0, "formation_energy_with_spin_orbit_eV_per_atom": -2.343, "band_gap_with_spin_orbit_eV": 1.81, "dimensions_of_bonding": 3, "is_polar": false, "nearest_neighbours_Å": {"Ni–F": 2.04, "Hg–F": 2.3, "Cs–F": 3.13}, "neighbours": {"Cs1": "12 F (6 at 3.13 and 6 at 3.16 Å) [CsF₁₂ cuboctahedron]", "Cs2": "12 F (3 at 3.13 and 9 at 3.14 Å) [CsF₁₂ cuboctahedron]", "Hg": "6 F (3 at 2.30 and 3 at 2.32 Å) [HgF₆ octahedron, angles 86 to 93°]", "Ni": "6 F at 2.04 Å [NiF₆ octahedron]", "F1": "2 Hg at 2.30 Å (180° apart) and 4 Cs at 3.13 Å", "F2": "1 Ni at 2.04 Å, 1 Hg at 2.32 Å (Ni–F–Hg 178°) and 4 Cs (3 at 3.14 and 1 at 3.16 Å)"}, "shortest_distances_of_other_pairs_Å": {"Cs–Hg": 3.72, "Cs–Ni": 3.84}, "lowest_mixture_of_other_formulas": [{"formula": "CsHgF3", "space_group": "Pm-3m", "share_of_atoms": 0.556, "formation_energy_eV_per_atom": -2.215, "structure_is_from": "the Materials Project"}, {"formula": "Cs4HgNi3F12", "space_group": "R-3m", "share_of_atoms": 0.444, "formation_energy_eV_per_atom": -2.531, "structure_is_from": "OQMD"}], "energy_above_that_mixture_meV_per_atom": 5}, "structure": {"cell": {"a": 6.265, "c": 7.7}, "sites": [["Cs", "1a", 0, 0, 0], ["Cs", "2d", "1/3", "2/3", 0.3317], ["Hg", "2d", "1/3", "2/3", 0.8154], ["Ni", "1b", 0, 0, 0.5], ["F", "3e", 0.5, 0, 0], ["F", "6i", 0.1539, 0.8461, 0.6512]], "relaxed_in": "r²SCAN+U (U = 2.4 eV on Ni)", "before_relaxation": {"source": "a calculated one from the Alexandria database", "space_group": "P-3m1", "cell": {"a": 6.367, "c": 7.828}, "sites": [["Cs", "1a", 0, 0, 0], ["Cs", "2d", "1/3", "2/3", 0.3314], ["Hg", "2d", "1/3", "2/3", 0.8155], ["Ni", "1b", 0, 0, 0.5], ["F", "3e", 0.5, 0, 0], ["F", "6i", 0.1537, 0.8463, 0.6511]]}}, "notes_on_the_results": {"notes": ["Through its 6 F, Hg shares corners with 3 Hg (Hg–F–Hg 180°) and 3 Ni. Through its 6 F, Ni shares corners with 6 Hg. That count leaves out Cs.", "Occupations of the d shells' natural orbitals, out of 1 for each spin, with U = 2.4 eV on Ni: Ni, majority 1.00 × 3, 0.99 × 2 and minority 1.00 × 3, 0.10 × 2."]}, "run_times": {"relaxation_and_ground_state": ["The learned potential PET-OMat, first guess at the structure, which DFT may not use (15 atoms): 8 s on 4 vCPUs (AMD EPYC).", "r²SCAN+U single point, 6 runs: from 12 s (15 atoms, 36 k-points, light settings) to 49 s (30 atoms, 24 k-points, spin-polarised, light settings) on 4 vCPUs (Intel Xeon), summing to 2.6 min.", "r²SCAN+U single point, 3 runs (30 atoms, spin-polarised): from 10 s (18 k-points, light settings) to 42 s (72 k-points) on 16 vCPUs, summing to 64 s.", "r²SCAN+U relaxation (15 atoms, 36 k-points, spin-polarised, 5 steps): 10 s on 16 vCPUs (Intel Xeon).", "r²SCAN+U single point with band energies, 3 runs (30 atoms, spin-polarised): from 22 s (16 k-points, bands at 13 k-points) to 2.5 min (72 k-points, bands at 64 k-points) on 16 vCPUs (Intel Xeon), summing to 3.9 min.", "r²SCAN+U+SOC single point with band energies (30 atoms, 16 k-points, bands at 13 k-points): 58 s on 16 vCPUs (Intel Xeon).", "Together these used 1.8 vCPU-hours."]}}